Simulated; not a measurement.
{"formula": "Sr2MnSnO6", "space_group": "Fm-3m", "property": "band gap", "method": {"name": "HSE06, without phonons or spin–orbit coupling, but for the values that name the coupling", "program": "dft", "known_error": "In our tests on 44 magnetic insulators of 3d metals, HSE06 missed the measured gap, mostly an edge of absorption, by 0.7 eV on average, and was usually too wide."}, "notes": ["Whether the gap is direct is judged in the zone of the magnetic cell, which is twice as large as the crystal's primitive cell and folds its bands.", "That is with the moments along c, and is only an estimate, since a magnet's band edges may be other states in the two methods.", "The remaining notes are on the crystal's structure and ground state.", "r²SCAN+U can choose the wrong magnetic order, or give one to a crystal that really has none."], "structure": {"cell": {"a": 7.855}, "sites": [["Sr", "8c", 0.25, 0.25, 0.25], ["Mn", "4a", 0, 0, 0], ["Sn", "4b", 0.5, 0.5, 0.5], ["O", "24e", 0.2416, 0, 0]], "relaxed_in": "r²SCAN+U (U = 1.7 eV on Mn)", "starting_structure": "a calculated one from the Materials Project"}, "values": {"band_gap_eV": 2.07, "gap_type": "indirect", "least_direct_gap_eV": 2.2, "band_gap_with_spin_orbit_eV": 2.07, "sizes_of_the_largest_moments_within_atomic_spheres_μB": {"Mn": 2.6}}, "ground_state": {"method": "r²SCAN+U", "program": "dft", "energy_above_hull_meV_per_atom": 41, "band_gap_eV": 1.06, "band_gap_with_spin_orbit_eV": 1.06, "magnetic_order": "antiferromagnetic"}, "notes_on_the_results": {"notes": ["Spin–orbit coupling doesn't change the gap in r²SCAN+U on this structure, and so is taken not to change HSE06's."]}, "run_times": {"this_property": ["HSE06 single point (20 atoms, 32 k-points, spin-polarised): 26 s on 16 vCPUs (AMD EPYC)."]}}